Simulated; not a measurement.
{"formula": "LuTiO3Br", "space_group": "C2/m", "property": "orbital make-up of the electronic states", "method": {"name": "r²SCAN, with Löwdin's projections of the states", "program": "our DFT code", "known_error": "In our tests on 61 crystals, our DFT code and VASP agreed within 0.05 eV on a centre and 1 point on a share nine times in ten, but another choice of orbitals often changes a share by 10 to 60% of itself, and typically moves a centre by 0.1 eV, or by 0.3 for an early metal's d and 0.7 for a metal's p."}, "notes": ["Our DFT code projects the states on free atoms' orbitals, made orthogonal by Löwdin's method, and our own script averages over energy, so counts and shares are approximate.", "A shell's centre is the mean energy of the middle 80% of its filled states, over all its element's atoms, and its marks are the means around their 10% and 90% points. Its count includes its share of the bonds, so a formally empty shell has one too.", "What a shell has below the lowest energy that is counted, as in the 2s bands of N, O and F, is left out, so its count can be short.", "Energies are from the valence-band top, and states are counted down to −12 eV. A shell may have gaps between its marks, so its centre is a mean and needn't be a level. Weight in a distant band can pull a mark far out, and the centre too.", "The shares of the highest filled and the lowest empty state are means over any states that are degenerate with them. Those within 0.3 eV can differ, since a flatter band nearby can outweigh that state.", "The rest of the states lies in shells that aren't named, such as most elements' outer s, or in no orbital, as between the atoms. Most metals' empty p shells aren't projected on, so their neighbours' counts and shares take in part of that weight.", "The d shell of Lu is wide enough to take in part of the neighbours' states, so its weight in the filled states can be too high.", "r²SCAN puts Lu's filled 4f levels too high, so their centre is too shallow, and their share of the highest filled states can be too high.", "These states are calculated without spin–orbit coupling, which would split Br 4p and Lu 4f.", "The remaining notes are on the crystal's structure and ground state.", "In a wide-gap oxide of Ti, V, Nb, Ta, Mo or W, the gap in r²SCAN is typically 0 to 15% below the measured edge of absorption, by our tests."], "structure": {"cell": {"a": 9.829, "b": 3.868, "c": 10.005, "beta": 106.6}, "sites": [["Lu", "4i", 0.225, 0, 0.2159], ["Ti", "4i", 0.3817, 0, 0.5692], ["O", "4i", 0.1691, 0, 0.4361], ["O", "4i", 0.3441, 0, 0.7412], ["O", "4i", 0.4225, 0, 0.3779], ["Br", "4i", 0.1093, 0, 0.901]], "relaxed_in": "r²SCAN", "starting_structure": "a calculated one, made by putting other elements into a structure from the Materials Project or the Crystallography Open Database and relaxing it with the learned potential PET-OMat"}, "values": {"filled_shells": {"Lu 5d": {"electrons_per_atom": 1.2, "centre_eV": -2.64, "lower_mark_eV": -4.1, "upper_mark_eV": -0.8}, "Lu 4f": {"electrons_per_atom": 14.0, "centre_eV": -2.33, "lower_mark_eV": -2.7, "upper_mark_eV": -1.9}, "Ti 3d": {"electrons_per_atom": 1.9, "centre_eV": -3.37, "lower_mark_eV": -4.5, "upper_mark_eV": -1.5}, "O 2p": {"electrons_per_atom": 4.9, "centre_eV": -2.51, "lower_mark_eV": -4.3, "upper_mark_eV": -0.9}, "Br 4p": {"electrons_per_atom": 5.4, "centre_eV": -1.45, "lower_mark_eV": -3.2, "upper_mark_eV": -0.3}}, "shares_within_0.3_eV_of_the_valence_band_top_percent": {"Br 4p": 72, "O 2p": 20, "Lu 4f": 3, "Lu 5d": 2, "Ti 3d": 1, "the rest": 1}, "shares_within_0.3_eV_of_the_conduction_band_bottom_percent": {"Ti 3d": 88, "O 2p": 9, "Lu 5d": 1, "the rest": 2}, "shares_of_the_highest_filled_state_percent": {"Br 4p": 57, "O 2p": 37, "Lu 4f": 3, "Lu 5d": 1, "Ti 3d": 1, "the rest": 1}, "shares_of_the_lowest_empty_state_percent": {"Ti 3d": 88, "O 2p": 9, "Lu 5d": 2}}, "ground_state": {"method": "r²SCAN", "program": "our DFT code", "energy_above_hull_meV_per_atom": 0, "magnetic_order": "none"}, "run_times": {"this_property": ["Our DFT code, r²SCAN single point with density of states (12 atoms, 7×7×7 k-mesh, 16×16×16 k-mesh for the density of states): 70 s on 16 vCPUs (Intel Xeon)."]}}